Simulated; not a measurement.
{"series": "Exchange of hydroxide, oxide or water for C₆H₅NO₂, to give M(IV) with 1 × picolinate, at a net charge of 0", "what_changes": "the element M", "about": "These values are gathered from the members' own records, and the series may have further members that aren't given here. A pair of members is compared in the methods that have both. The methods disagree on it if two put it in opposite orders, each by more than any stated margin, and it's otherwise too close to tell if one is within that margin. Signs are counted likewise. A percentage is null where the mean size is within the margin. Agreement between methods doesn't show that they're right.", "quantities": [{"quantity": "log₁₀ K of exchange, with 12 outer waters", "methods_and_checks": ["Single points in def2-TZVPD and SMD water, with any CCSD(T) in a local approximation (DLPNO) and near its basis limit, on B3LYP-D4's structures and vibrations of the lowest forms that a learned potential proposed, at 25 °C. Any CCSD(T) has ωB97M-V's outer waters. All methods share their arrangements, which scatter by about 6 kJ/mol a solute, so small differences between members may be chance. We found too few measured constants of this sort to check it. As a rough guide, this is the check of our binding constants. Against 553 binding constants that were measured, or follow from measured constants, ωB97M-V's values with 12 outer waters were 2.5 powers of ten off on average (50% of their mean size), with a mean error of +1.8.", {"for": ["Ti"], "about": "The local approximation can err more for a metal's oxo ions than for other species. On seven such reactions it was within 0.04 eV of canonical CCSD(T) for four, and off by 1.0, 2.2 and 2.3 powers of ten for the rest, the last being for HMnO₄'s pKa with no outer waters, which it puts at −2.0 against the canonical −4.3 (about 50% off)."}], "members": [{"member": "Si", "note": "[Si(OH)₄] + C₆H₅NO₂ ⇌ [Si(C₆H₄NO₂)(OH)₃] + H₂O.", "ωB97M-V": -5.4, "PBE0-D3(BJ)": -6.6, "r²SCAN-D4": -7.1, "CCSD(T)": -4.9}, {"member": "Ti", "note": "[Ti(OH)₄(H₂O)₂] + C₆H₅NO₂ ⇌ [Ti(C₆H₄NO₂)(OH)₃(H₂O)] + 2 H₂O.", "ωB97M-V": 10.6, "PBE0-D3(BJ)": 11.0, "r²SCAN-D4": 9.0, "CCSD(T)": 12.0}, {"member": "Ge", "note": "[Ge(OH)₄] + C₆H₅NO₂ ⇌ [Ge(C₆H₄NO₂)(OH)₃(H₂O)].", "ωB97M-V": 4.0, "PBE0-D3(BJ)": 1.4, "r²SCAN-D4": 3.6, "CCSD(T)": 1.0}, {"member": "Zr", "note": "[Zr(OH)₄(H₂O)₂] + C₆H₅NO₂ ⇌ [Zr(C₆H₄NO₂)(OH)₃(H₂O)] + 2 H₂O.", "ωB97M-V": 7.0, "PBE0-D3(BJ)": 8.1, "r²SCAN-D4": 5.9, "CCSD(T)": 8.2}, {"member": "Hf", "note": "[Hf(OH)₄(H₂O)₂] + C₆H₅NO₂ ⇌ [Hf(C₆H₄NO₂)(OH)₃(H₂O)₂] + H₂O.", "ωB97M-V": 5.7, "PBE0-D3(BJ)": 4.3, "r²SCAN-D4": 4.1}], "agreement": {"margin": 0.5, "all methods": {"on_each_member's_sign": {"agree": 5, "disagree": 0}, "on_each_pair's_order": {"agree": 9, "disagree": 0, "too_close_to_tell": 1}}, "PBE0-D3(BJ) against ωB97M-V": {"on_each_member's_sign": {"agree": 5, "disagree": 0}, "on_each_pair's_order": {"agree": 10, "disagree": 0}, "mean_difference": -0.74, "mean_absolute_difference_as_percent_of_the_mean_size": 20.5, "mean_absolute_difference_in_changes_between_members_as_percent_of_their_mean_size": 26.3}, "r²SCAN-D4 against ωB97M-V": {"on_each_member's_sign": {"agree": 5, "disagree": 0}, "on_each_pair's_order": {"agree": 9, "disagree": 0, "too_close_to_tell": 1}, "mean_difference": -1.28, "mean_absolute_difference_as_percent_of_the_mean_size": 19.6, "mean_absolute_difference_in_changes_between_members_as_percent_of_their_mean_size": 8.9}, "CCSD(T) against ωB97M-V": {"on_each_member's_sign": {"agree": 4, "disagree": 0}, "on_each_pair's_order": {"agree": 6, "disagree": 0}, "mean_difference": 0.025, "mean_absolute_difference_as_percent_of_the_mean_size": 22.6, "mean_absolute_difference_in_changes_between_members_as_percent_of_their_mean_size": 27.3}}}, {"quantity": "log₁₀ K of exchange, with no outer waters", "methods_and_checks": ["Single points in def2-TZVPD and SMD water, with any CCSD(T) in a local approximation (DLPNO) and near its basis limit, on B3LYP-D4's structures and vibrations of the lowest forms that a learned potential proposed, at 25 °C. Each species' form was chosen by ωB97M-V, allowing for outer waters, and so needn't be its lowest without them, or in another method. We found too few measured constants of this sort to check it. As a rough guide, this is the check of our binding constants. Against 553 binding constants that were measured, or follow from measured constants, ωB97M-V's values with no outer waters were 9.3 powers of ten off on average (185% of their mean size), with a mean error of +9.3.", {"for": ["Ti"], "about": "The local approximation can err more for a metal's oxo ions than for other species. On seven such reactions it was within 0.04 eV of canonical CCSD(T) for four, and off by 1.0, 2.2 and 2.3 powers of ten for the rest, the last being for HMnO₄'s pKa with no outer waters, which it puts at −2.0 against the canonical −4.3 (about 50% off)."}], "members": [{"member": "Si", "note": "[Si(OH)₄] + C₆H₅NO₂ ⇌ [Si(C₆H₄NO₂)(OH)₃] + H₂O.", "ωB97M-V": -3.9, "PBE0-D3(BJ)": -4.2, "r²SCAN-D4": -4.7, "LC-ωPBE-D3(BJ)": -3.6, "CCSD(T)": -3.4}, {"member": "Ti", "note": "[Ti(OH)₄(H₂O)₂] + C₆H₅NO₂ ⇌ [Ti(C₆H₄NO₂)(OH)₃(H₂O)] + 2 H₂O.", "ωB97M-V": 10.4, "PBE0-D3(BJ)": 10.5, "r²SCAN-D4": 8.9, "LC-ωPBE-D3(BJ)": 11.2, "CCSD(T)": 11.8}, {"member": "Ge", "note": "[Ge(OH)₄] + C₆H₅NO₂ ⇌ [Ge(C₆H₄NO₂)(OH)₃(H₂O)].", "ωB97M-V": -1.3, "PBE0-D3(BJ)": -2.7, "r²SCAN-D4": -1.1, "LC-ωPBE-D3(BJ)": -2.7, "CCSD(T)": -4.2}, {"member": "Zr", "note": "[Zr(OH)₄(H₂O)₂] + C₆H₅NO₂ ⇌ [Zr(C₆H₄NO₂)(OH)₃(H₂O)] + 2 H₂O.", "ωB97M-V": 9.5, "PBE0-D3(BJ)": 9.6, "r²SCAN-D4": 8.4, "LC-ωPBE-D3(BJ)": 10.1, "CCSD(T)": 10.6}, {"member": "Hf", "note": "[Hf(OH)₄(H₂O)₂] + C₆H₅NO₂ ⇌ [Hf(C₆H₄NO₂)(OH)₃(H₂O)₂] + H₂O.", "ωB97M-V": 6.4, "PBE0-D3(BJ)": 5.1, "r²SCAN-D4": 5.1, "LC-ωPBE-D3(BJ)": 5.6}], "agreement": {"margin": 0.5, "all methods": {"on_each_member's_sign": {"agree": 5, "disagree": 0}, "on_each_pair's_order": {"agree": 8, "disagree": 1, "too_close_to_tell": 1}}, "PBE0-D3(BJ) against ωB97M-V": {"on_each_member's_sign": {"agree": 5, "disagree": 0}, "on_each_pair's_order": {"agree": 10, "disagree": 0}, "mean_difference": -0.56, "mean_absolute_difference_as_percent_of_the_mean_size": 10.2, "mean_absolute_difference_in_changes_between_members_as_percent_of_their_mean_size": 11.2}, "r²SCAN-D4 against ωB97M-V": {"on_each_member's_sign": {"agree": 5, "disagree": 0}, "on_each_pair's_order": {"agree": 9, "disagree": 0, "too_close_to_tell": 1}, "mean_difference": -0.9, "mean_absolute_difference_as_percent_of_the_mean_size": 15.6, "mean_absolute_difference_in_changes_between_members_as_percent_of_their_mean_size": 9.9}, "LC-ωPBE-D3(BJ) against ωB97M-V": {"on_each_member's_sign": {"agree": 5, "disagree": 0}, "on_each_pair's_order": {"agree": 10, "disagree": 0}, "mean_difference": -0.1, "mean_absolute_difference_as_percent_of_the_mean_size": 12.4, "mean_absolute_difference_in_changes_between_members_as_percent_of_their_mean_size": 14.7}, "CCSD(T) against ωB97M-V": {"on_each_member's_sign": {"agree": 4, "disagree": 0}, "on_each_pair's_order": {"agree": 5, "disagree": 1}, "mean_difference": 0.025, "mean_absolute_difference_as_percent_of_the_mean_size": 23.5, "mean_absolute_difference_in_changes_between_members_as_percent_of_their_mean_size": 25.1}}}, {"quantity": "the product's shortest bond from the centre to that ligand, in Å", "methods_and_checks": ["B3LYP-D4 in C-PCM water, with no outer waters. Each species' form was chosen by ωB97M-V, allowing for outer waters, and so needn't be its lowest without them, or in another method."], "members": [{"member": "Si", "note": "In [Si(C₆H₄NO₂)(OH)₃].", "B3LYP-D4": 1.747}, {"member": "Ti", "note": "In [Ti(C₆H₄NO₂)(OH)₃(H₂O)].", "B3LYP-D4": 2.047}, {"member": "Ge", "note": "In [Ge(C₆H₄NO₂)(OH)₃(H₂O)].", "B3LYP-D4": 1.953}, {"member": "Zr", "note": "In [Zr(C₆H₄NO₂)(OH)₃(H₂O)].", "B3LYP-D4": 2.166}, {"member": "Hf", "note": "In [Hf(C₆H₄NO₂)(OH)₃(H₂O)₂].", "B3LYP-D4": 2.205}]}]}